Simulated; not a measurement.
{"material": "amorphous Ta₆₀Nb₃₀Y₁₀ oxide", "nominal_atomic_percent": {"Nb": 8.82, "O": 70.59, "Ta": 17.65, "Y": 2.94}, "how_its_cells_were_made": "The learned potential PET-MAD-S 1.6 cooled 6 melts of about 102 atoms (starting temperature 4300 to 4500 K) at 96 to 99 K/ps, with its pressure corrected to DFT's, to 45% of their starting temperature, and then to 300 K in a few ps. VASP, in r²SCAN+rVV10 without spin, then relaxed each glass's atoms and volume at 0 K. Springs kept the hot anions from pairing. So fast a quench leaves more disorder than a real glass has, and the composition may really crystallise or unmix.", "cell": "Number 6 of 6. One cell's values scatter about the glass's.", "atoms_in_the_cell": {"Nb": 9, "O": 72, "Ta": 18, "Y": 3}, "structure": {"method": "A learned potential's quench, last relaxed in r²SCAN+rVV10 by our DFT code.", "cubic_cell_side_angstrom": 11.361, "positions_angstrom": {"Nb": [[7.75, 1.05, 0.16], [11.28, 5.11, 3.25], [5.31, 3.66, 5.57], [0.05, 1.5, 3.3], [8.62, 7.32, 11.28], [9.8, 7.58, 5.0], [7.12, 8.07, 3.26], [3.81, 10.16, 7.92], [6.32, 2.81, 8.85]], "O": [[4.08, 1.33, 2.61], [10.85, 11.25, 8.21], [7.48, 3.6, 5.23], [5.68, 1.78, 5.47], [6.22, 7.81, 7.19], [1.35, 1.6, 4.77], [10.85, 9.19, 1.89], [8.66, 9.03, 10.37], [6.38, 0.68, 1.25], [6.3, 6.64, 2.27], [3.6, 0.44, 8.77], [1.24, 5.28, 4.67], [8.85, 9.05, 4.09], [6.14, 8.56, 4.83], [0.26, 4.86, 1.48], [6.53, 1.37, 10.06], [1.39, 0.76, 2.17], [8.1, 6.69, 4.16], [1.68, 7.48, 7.45], [10.88, 3.73, 10.6], [10.26, 2.74, 8.32], [3.42, 0.22, 11.29], [5.34, 3.62, 3.44], [10.57, 7.32, 11.33], [8.49, 8.07, 1.61], [3.28, 2.71, 0.46], [10.66, 2.35, 1.84], [3.68, 8.8, 6.25], [11.14, 3.33, 4.19], [9.42, 4.57, 2.75], [0.1, 9.9, 10.77], [4.12, 6.41, 7.45], [3.87, 7.3, 4.1], [4.06, 10.09, 2.82], [1.96, 10.42, 7.11], [1.55, 2.38, 9.53], [3.46, 3.57, 5.65], [8.83, 5.43, 0.33], [7.73, 1.47, 3.56], [7.19, 11.01, 5.39], [11.15, 8.68, 5.75], [3.67, 8.78, 9.04], [4.54, 4.86, 1.26], [8.35, 2.75, 0.62], [5.78, 4.08, 7.36], [10.0, 6.1, 6.18], [5.66, 5.61, 5.18], [2.33, 3.56, 3.11], [7.17, 9.88, 2.6], [9.47, 1.26, 6.01], [8.32, 6.66, 9.03], [2.07, 9.63, 1.35], [4.31, 6.31, 10.13], [8.63, 8.14, 6.6], [4.43, 2.95, 9.29], [8.96, 11.11, 0.95], [6.99, 4.22, 9.69], [10.56, 8.51, 8.55], [9.03, 0.5, 9.87], [1.58, 7.29, 1.99], [1.78, 7.58, 10.45], [8.4, 10.47, 7.81], [10.7, 6.88, 3.51], [10.84, 5.56, 8.62], [1.98, 5.1, 9.11], [5.63, 10.32, 7.49], [4.14, 7.89, 1.26], [0.97, 3.57, 7.01], [6.65, 6.96, 10.96], [1.89, 9.11, 4.25], [7.56, 1.89, 7.61], [10.26, 0.03, 3.5]], "Ta": [[2.72, 6.8, 8.97], [1.56, 3.47, 5.27], [0.72, 8.31, 0.52], [7.72, 1.69, 5.37], [4.89, 7.25, 5.87], [3.2, 1.82, 10.1], [2.98, 11.29, 1.68], [0.41, 3.9, 8.88], [9.45, 1.14, 7.94], [9.92, 3.93, 0.82], [7.24, 9.61, 6.68], [10.07, 10.1, 9.58], [9.77, 6.95, 7.93], [9.36, 10.06, 2.44], [3.86, 3.25, 2.21], [1.64, 8.89, 6.15], [2.94, 8.35, 2.86], [5.06, 6.5, 0.59]], "Y": [[7.32, 4.79, 3.37], [6.13, 6.13, 8.76], [5.9, 0.15, 3.36]]}}, "density": {"method": "The volume that VASP's r²SCAN+rVV10 gave after the learned potential's quench.", "known_error": "It was 4% from the measured density (root mean square) in 45 oxide glasses and dense films.", "g_per_cm3": 6.24}, "thermal_conductivity": {"method": "Calculated by the harmonic theory of Allen and Feldman, in r²SCAN+rVV10 without spin, by our plane-wave PAW DFT code. That relaxed the cell's atoms again at its volume, to 0.003 eV/Å, and found its force constants by perturbation theory, at 500 eV and Γ. They were interpolated to 4×4×4 wavevectors, with the long-ranged forces of the Born charges. A mode's diffusivity sums its couplings to the others by the heat flux, and we gave that sum's delta function a Gaussian's standard deviation of 1.1 meV, which is four spacings of the lower half of the modes. The modes have Bose–Einstein statistics, and the structure is frozen at every temperature. Anharmonicity, the long free paths of sound waves, any electrons' heat and a film's interfaces are left out.", "known_error": "It usually reads low, and it failed its check on films. For about 55 bulk oxide glasses at room temperature, it gave a median 0.8 of the measured value, and 0.65 to 1.1 for eight in ten. About a quarter of those were measured as diffusivities, which we multiplied by our own heat capacities. For 19 oxide and nitride films the median was 0.8 too, but that range was 0.5 to 1.6, and it predicted the changes between one laboratory's films no better than assuming none. In–Zn and In–Ga–Zn oxides read 0.45 to 0.75, and no oxide of Hf or Zr could be checked. Other temperatures are nearly unchecked, and the cold values can be much lower still, as Si₃N₄'s was at 100 K.", "at_300_k_w_per_m_k": 0.677, "along_x_y_and_z_at_300_k_w_per_m_k": [0.674, 0.632, 0.726], "by_temperature_w_per_m_k": {"100 K": 0.358, "150 K": 0.483, "200 K": 0.57, "250 K": 0.632, "300 K": 0.677, "400 K": 0.736, "500 K": 0.77, "600 K": 0.791}}, "dielectric_response": {"method": "Perturbation theory in r²SCAN+rVV10 by our DFT code, on a shifted 2×2×2 mesh, with the ions' part from the harmonic modes at Γ. One soft mode can dominate that part in a cell.", "known_error": "These weren't themselves checked against measurements. In 356 oxide cells both constants were a median 2% above those of a method in VASP, whose static constant erred by about 25% against measured oxides. That one was 1.6 to 1.8 times too high for five of nine films with much La or Zr, and only 0.4 to 0.6 of the four highest measured constants, those of Nb₂O₅, SrTa₂O₆, LaLuO₃ and a bismuth borate.", "electronic_dielectric_constant": 4.28, "static_dielectric_constant": 20.6, "mean_born_charges_e": {"Nb": 6.02, "O": -2.53, "Ta": 6.42, "Y": 4.17}}, "run_times": ["r²SCAN+rVV10 relaxation, perturbation theory with a field and Allen–Feldman sums in our DFT code (102 atoms): 567 s on 16 vCPUs (AMD EPYC)."]}